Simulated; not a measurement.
{"material": "amorphous Sb₃₀Ge₇Se₅₆S₇", "nominal_atomic_percent": {"Ge": 7.0, "S": 7.0, "Sb": 30.0, "Se": 56.0}, "how_its_cells_were_made": "A learned potential (a NEP) cooled 6 melts of about 100 atoms (starting temperature 1200 K) at 0.7 K/ps, under 0.3 GPa, and another, PET-MAD, annealed them. VASP, in r²SCAN+rVV10 without spin, then relaxed each glass's atoms and volume at 0 K. The melts were cooled under a load, which was chosen to bring six trial glasses near their measured densities. So fast a quench leaves more disorder than a real glass has, and the composition may really crystallise or unmix.", "cell": "Number 3 of 6. One cell's values scatter about the glass's.", "atoms_in_the_cell": {"Ge": 7, "S": 7, "Sb": 30, "Se": 56}, "structure": {"method": "A learned potential's quench, last relaxed in r²SCAN+rVV10 by our DFT code.", "cubic_cell_side_angstrom": 14.501, "positions_angstrom": {"Ge": [[12.29, 11.76, 11.05], [4.66, 6.14, 9.26], [11.37, 11.47, 14.48], [9.23, 2.05, 4.93], [7.23, 12.54, 9.69], [7.86, 12.39, 0.59], [2.88, 7.75, 12.16]], "S": [[8.11, 5.8, 0.57], [4.29, 2.7, 2.87], [7.92, 12.36, 7.53], [4.71, 5.51, 0.27], [1.24, 4.7, 8.8], [10.52, 3.51, 6.05], [1.93, 7.7, 14.14]], "Sb": [[8.9, 9.79, 3.46], [10.1, 10.36, 8.96], [1.67, 11.04, 5.74], [1.58, 1.22, 12.52], [10.37, 7.02, 5.62], [3.25, 9.64, 8.97], [9.2, 14.49, 7.8], [1.54, 13.25, 2.58], [9.44, 4.15, 11.85], [11.93, 4.71, 8.64], [8.06, 0.89, 13.59], [1.46, 0.62, 5.64], [0.54, 11.17, 13.66], [0.57, 5.19, 11.13], [5.95, 7.39, 5.44], [13.58, 6.21, 3.14], [6.69, 6.19, 13.11], [12.72, 10.16, 3.99], [11.14, 5.6, 0.28], [6.28, 5.25, 2.18], [3.71, 7.85, 1.33], [1.43, 2.27, 9.08], [4.51, 13.18, 7.45], [4.29, 11.78, 0.52], [6.22, 1.18, 2.59], [7.67, 4.89, 8.19], [14.42, 7.68, 6.92], [12.57, 2.39, 5.0], [4.68, 3.4, 5.22], [14.45, 3.48, 0.79]], "Se": [[3.41, 1.9, 10.85], [13.65, 5.68, 14.08], [10.62, 11.66, 4.18], [6.81, 7.14, 9.18], [4.88, 12.64, 10.02], [14.1, 13.39, 0.38], [8.31, 10.81, 10.84], [3.23, 14.17, 0.83], [8.04, 0.25, 10.1], [2.21, 3.02, 6.07], [7.62, 5.37, 5.57], [10.9, 0.45, 4.46], [3.45, 13.84, 4.5], [11.58, 12.57, 8.95], [3.3, 7.34, 7.75], [11.13, 13.02, 12.71], [10.38, 2.91, 9.86], [0.86, 10.3, 8.14], [1.04, 8.01, 10.78], [11.71, 4.46, 2.59], [13.88, 12.2, 5.3], [6.97, 3.71, 11.81], [4.59, 10.61, 6.9], [12.17, 9.04, 6.39], [9.13, 14.27, 1.21], [1.18, 4.77, 2.64], [6.12, 2.16, 0.2], [12.33, 12.64, 1.85], [12.72, 6.13, 10.58], [11.72, 9.48, 10.84], [14.13, 2.33, 11.07], [5.06, 4.03, 8.34], [3.9, 5.68, 11.5], [1.94, 13.53, 7.83], [6.49, 7.84, 2.9], [2.77, 10.44, 2.15], [9.54, 6.59, 12.0], [13.65, 1.25, 7.08], [6.26, 11.9, 2.26], [10.71, 8.11, 2.85], [8.6, 8.93, 5.97], [5.56, 8.96, 14.22], [10.16, 6.62, 8.34], [2.19, 3.23, 14.03], [12.96, 9.72, 14.13], [7.47, 1.35, 6.34], [0.12, 12.13, 11.28], [10.63, 3.15, 13.86], [1.2, 8.54, 4.84], [6.7, 13.12, 13.16], [8.3, 2.85, 2.93], [9.26, 10.43, 0.35], [0.33, 1.01, 3.28], [13.48, 5.51, 5.65], [3.94, 5.78, 4.57], [4.5, 9.52, 12.16]]}}, "density": {"method": "The volume that VASP's r²SCAN+rVV10 gave after the learned potential's quench.", "known_error": "It was about 4% under the measured density in 32 chalcogenide glasses and films.", "g_per_cm3": 4.8}, "thermal_conductivity": {"method": "Calculated by the harmonic theory of Allen and Feldman, in r²SCAN+rVV10 without spin, by our plane-wave PAW DFT code. That relaxed the cell's atoms again at its volume, to 0.003 eV/Å, and found its force constants by perturbation theory, at 300 eV and Γ. They were interpolated to 4×4×4 wavevectors, with the long-ranged forces of the Born charges. A mode's diffusivity sums its couplings to the others by the heat flux, and we gave that sum's delta function a Gaussian's standard deviation of 0.37 meV, which is four spacings of the lower half of the modes. The modes have Bose–Einstein statistics, and the structure is frozen at every temperature. Anharmonicity, the long free paths of sound waves, any electrons' heat and a film's interfaces are left out.", "known_error": "It usually reads low, and it failed its check on changes. For about 35 chalcogenide glasses and films at room temperature, it gave a median of about 0.75 of the measured value, and 0.6 to 1.15 for eight in ten. Most bulk selenides read about 0.7, as did Ge₂Sb₂Te₅, the best-measured film, while one laboratory's films and two Te-rich glasses mostly read high. It followed the changes among bulk Ge–Ga–Se glasses, but among like tellurides it did worse than assuming none. Other temperatures are unchecked, and many such glasses soften or crystallise below 600 K.", "at_300_k_w_per_m_k": 0.155, "along_x_y_and_z_at_300_k_w_per_m_k": [0.166, 0.139, 0.161], "by_temperature_w_per_m_k": {"100 K": 0.139, "150 K": 0.148, "200 K": 0.152, "250 K": 0.154, "300 K": 0.155, "400 K": 0.156, "500 K": 0.157, "600 K": 0.157}}, "dielectric_response": {"method": "Perturbation theory in r²SCAN+rVV10 by our DFT code, on one shifted k-point, with the ions' part from the harmonic modes at Γ. One soft mode can dominate that part in a cell.", "known_error": "These weren't checked against measurements, and defect levels in a quenched cell's gap can inflate them. In 99 chalcogenide cells the electronic constant was a median 6% above that of a method in VASP, and the static one 9%. In this cell, the program warned that the k-points may be too few for this response.", "electronic_dielectric_constant": 9.14, "static_dielectric_constant": 23.5, "mean_born_charges_e": {"Ge": 2.58, "S": -2.21, "Sb": 3.2, "Se": -1.76}}, "run_times": ["r²SCAN+rVV10 relaxation, perturbation theory with a field and Allen–Feldman sums in our DFT code (100 atoms): 968 s on 16 vCPUs (AMD EPYC)."]}